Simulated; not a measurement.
{"formula": "AuVI6", "space_group": "C2/m", "property": "band gap", "method": {"name": "HSE06, without phonons or spin–orbit coupling", "program": "dft", "known_error": "In our tests on 44 magnetic insulators of 3d metals, HSE06 missed the measured gap, mostly an edge of absorption, by 0.7 eV on average, and was usually too wide."}, "notes": ["Whether the gap is direct is judged in the zone of the magnetic cell, which is twice as large as the crystal's primitive cell and folds its bands.", "Spin–orbit coupling, which is left out, may narrow or close this gap.", "In our tests on 207 iodides, it took 0.2 eV off the gap in the median, and up to 0.5.", "HSE06 can hold up moments and open a false gap in a compound that is really a metal, as many with one d electron or a mixed valence are.", "HSE06 with spin–orbit coupling isn't set up here for magnets.", "The remaining notes are on the crystal's structure and ground state.", "r²SCAN+U+rVV10 can choose the wrong magnetic order, or give one to a crystal that really has none."], "caution": "Some of these results are doubtful; see the notes after them.", "values": {"band_gap_eV": 0.14, "gap_type": "indirect", "least_direct_gap_eV": 0.73, "band_gap_with_spin_orbit_eV": null, "sizes_of_the_largest_moments_within_atomic_spheres_μB": {"V": 1.98}}, "structure": {"cell": {"a": 7.332, "b": 11.469, "c": 7.912, "beta": 121.61}, "sites": [["Au", "2a", 0, 0, 0], ["V", "2c", 0, 0, 0.5], ["I", "4i", 0.4324, 0, 0.7174], ["I", "8j", 0.0072, 0.1657, 0.2424]], "relaxed_in": "r²SCAN+U+rVV10 (U = 1 eV on V)", "starting_structure": "a calculated one from the Alexandria database"}, "ground_state": {"method": "r²SCAN+U+rVV10", "program": "dft", "energy_above_hull_meV_per_atom": 59, "band_gap_eV": 0.0, "band_gap_with_spin_orbit_eV": 0.0, "magnetic_order": "antiferromagnetic", "kind_of_order_is_decided_in_this_method": false}, "notes_on_the_results": {"notes": ["HSE06's state is the lower of two that were found with the d or f orbitals filled differently, by 4 meV per atom.", "The remaining notes are on the crystal's structure and ground state.", "The magnetic order is undecided, since the lowest states are too close to rank with confidence.", "The crystal comes out as a metal with its U, which suits insulators: a U favours moments, and an order of charges or orbitals that would open a gap can be missed."]}, "run_times": {"this_property": ["HSE06 single point with band energies, 3 runs (16 atoms, 24 k-points, spin-polarised): from 1.7 min to 2.3 min (both of those: bands at 6 k-points) on 32 vCPUs (Intel Xeon), summing to 6.0 min.", "PBEsol+U single point, 2 runs (16 atoms, 8 k-points, spin-polarised): 25 to 43 s each on 4 vCPUs (Intel Xeon).", "PBEsol+U search for the lowest filling of the orbitals (16 atoms, 8 k-points, spin-polarised, light settings): 18 min on 4 vCPUs (Intel Xeon).", "Together these used 4.5 vCPU-hours."]}}